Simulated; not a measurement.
{"formula": "LiCo(SO4)F", "space_group": "P-1", "property": "magnetic ordering temperature, exchange couplings and magnons", "method": {"name": "r²SCAN+U (U = 2.3 eV on Co) fit to collinear orders' energies, with a classical Monte Carlo", "program": "The DFT code and UppASD 6.0.2", "known_error": "On oxides and fluorides with a U it was mostly too low, and came within a quarter of the measured ordering temperature for 7 of 9 in our first test but only 1 of 11 in a second, where it gave 0.1 to 2 times the measured one, and it was far too high for a ferromagnetic iodide."}, "notes": ["The couplings are from the energies of collinear orders, with the relaxed crystal held. 27 runs were made, in cells of up to 32 atoms. The k-meshes have 30 to 60 points.", "The magnons are from linear spin-wave theory without anisotropy.", "The Curie–Weiss temperature is much rougher than an ordering temperature, and can have the wrong sign where couplings compete.", "A coupling's neighbours are the number of such pairs that an atom of its first site has, on average.", "With the same couplings, quantum spins S would have mean-field and Curie–Weiss temperatures (S + 1)/S times as large as these classical ones.", "With a U the couplings and magnons may still be too strong. Classical spins order too low, which can hide that in the temperature.", "An element's sites are numbered as they come in the structure.", "The remaining notes are on the crystal's structure and ground state.", "In our tests on oxides, the gap in r²SCAN with a U missed measured ones by 0.5 eV on average, and was about as often too wide as too narrow.", "r²SCAN+U can choose the wrong magnetic order, or give one to a crystal that really has none."], "values": {"neel_temperature_K": 11, "mean_field_temperature_K": 23, "curie_weiss_temperature_K": -21, "model_keeps_the_order": true, "magnon_bandwidth_meV": 4.6, "fastest_magnon_speed_km_per_s": 1.7, "slowest_magnon_speed_km_per_s": 0.33, "mean_spins_with_what_they_induce_μB": {"Co1": 3.0, "Co2": 3.0}, "chief_couplings": [{"pair": "Co1–Co2", "distance_Å": 3.61, "neighbours": 2, "spins": "opposed", "J_meV": -2.26}, {"pair": "Co1–Co2", "distance_Å": 5.29, "neighbours": 2, "spins": "parallel", "J_meV": 0.02}, {"pair": "Co1–Co2", "distance_Å": 5.61, "neighbours": 2, "spins": "parallel", "J_meV": 0.04}, {"pair": "Co1–Co2", "distance_Å": 6.13, "neighbours": 2, "spins": "opposed", "J_meV": -0.11}, {"pair": "Co1–Co1", "distance_Å": 5.16, "neighbours": 2, "spins": "opposed", "J_meV": 0.12}, {"pair": "Co1–Co1", "distance_Å": 5.43, "neighbours": 2, "spins": "opposed", "J_meV": -0.01}, {"pair": "Co1–Co1", "distance_Å": 7.22, "neighbours": 2, "spins": "parallel", "J_meV": 0.01}, {"pair": "Co1–Co1", "distance_Å": 7.34, "neighbours": 2, "spins": "parallel", "J_meV": -0.01}, {"pair": "Co2–Co2", "distance_Å": 5.43, "neighbours": 2, "spins": "opposed", "J_meV": -0.98}, {"pair": "Co2–Co2", "distance_Å": 7.22, "neighbours": 2, "spins": "parallel", "J_meV": 0.03}]}, "structure": {"cell": {"a": 5.163, "b": 5.433, "c": 7.217, "alpha": 106.47, "beta": 108.25, "gamma": 99.05}, "sites": [["Li", "2i", 0.281, 0.6485, 0.3049], ["Co", "1a", 0, 0, 0], ["Co", "1b", 0, 0, 0.5], ["S", "2i", 0.3231, 0.6441, 0.7525], ["O", "2i", 0.088, 0.646, 0.8292], ["O", "2i", 0.2861, 0.7824, 0.5995], ["O", "2i", 0.3208, 0.3643, 0.6456], ["O", "2i", 0.4027, 0.2314, 0.0729], ["F", "2i", 0.1296, 0.918, 0.2604]], "relaxed_in": "r²SCAN+U (U = 2.3 eV on Co)", "starting_structure": "a calculated one from the Materials Project"}, "ground_state": {"method": "r²SCAN+U", "program": "dft", "energy_above_hull_meV_per_atom": 6, "magnetic_order": "antiferromagnetic"}, "notes_on_the_results": {"notes": ["They are fitted to E = −Σ J e·e over pairs of unit vectors, so a positive J favours parallel spins. There are 16 couplings, out to 7.4 Å, which take in those of longer bonds. Of the couplings, 6 are too small to tell from none, and taken as none. The fit has no separate term for 2 bonds within that reach. The fit misses the energies by 0.00 meV per spin, where those energies span 5.6 meV per spin.", "All of one atom's couplings add up to: Co1 +4.64, Co2 +6.87 meV. In such a sum each counts as positive where it favours this order. In the model, parallel spins lie 5.6 meV per spin above this order, with the structure held.", "In the model this order is stable against every small turn, so no spiral, canting or other order lies lower."]}, "run_times": {"this_property": ["r²SCAN+U single point, 27 runs (spin-polarised): from 10 s (16 atoms, 60 k-points) to 26 s (32 atoms, 36 k-points) on 16 vCPUs (AMD EPYC), summing to 7.7 min.", "UppASD, classical Heisenberg Monte Carlo temperature scan with the model's ground state and spin waves (4 spins and 28 couplings per cell, supercells of some thousands of spins): 41 s on 16 vCPUs (AMD EPYC).", "Together these used 2.2 vCPU-hours."]}}